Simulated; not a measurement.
{"material": "amorphous Hf₄₇Ta₃₇W₁₆ oxide", "family": "optical oxide films and glasses", "design": {"base": "Hf", "second": "Ta", "second_percent": 37, "third": "W", "third_percent": 16, "fourth": null, "fourth_percent": 0}, "nominal_atomic_percent": {"Hf": 14.05, "O": 70.1, "Ta": 11.06, "W": 4.78}, "method": "One cell of this glass, which learned potentials quenched from the melt and DFT then relaxed. One cell's values scatter about the glass's. Springs kept the hot anions from pairing. So fast a quench leaves more disorder than a real glass has, and the composition may really crystallise or unmix. VASP then calculated the cells in r²SCAN+rVV10 at one k-point, without spin. A cell counts as relaxed if no force is over 0.15 eV/Å. A learned potential proposes how the ions follow a strain or a field, and directions in which it slides are pinned. That can leave one cell's modulus a fifth too high. The moduli are Voigt's averages, an upper bound. Neighbours are counted within 1.32 times the cation's usual distance to its three nearest anions, and their means are over the cations. The mean bond length averages each kind of bond's median. The formation energy is from the elements' crystals and molecules, whose runs had their own cutoff and k-meshes, with no correction. The electrons' responses are plain r²SCAN's. The spectrum is of independent electrons on a finer mesh, with the empty bands raised by HSE06's shift. Tauc's line is fitted where α is 30,000 to 200,000 per cm, and no gap is given where it ends well below the cells' lowest transitions. The index is at 633 nm, from ε∞ in a finite field, with that spectrum's dispersion.", "check_against_measurements": {"summary": "Against measurements on dense films and bulk glasses of oxides and oxynitrides, this method's mean error, and its root-mean-square error in a change, were: density 1% low and 5% (45 cases); Young's modulus 18% low and 21% (29 cases); index 1% high and 3% (34 cases); dielectric constant κ 3% low and 37% (76 cases); Tauc gap 13% low and 23% (31 cases, and 1 with no value). Over amorphous materials of all sorts, they were 1% high and 2% for 50 bond lengths, and 1% high and 13% for 53 coordination numbers. No formation energy or thermal conductivity was compared.", "properties": {"density": {"bar": "met", "least_change_taken_as_resolved": "12%"}, "Young's modulus": {"bar": "missed, with an error in a change of 21% (23% among films), against a bar of 11% and 64% for predicting no change", "least_change_taken_as_resolved": "26%"}, "refractive index": {"bar": "missed, with an error in a change of 4.1% among films, against a bar of 3.5% and 19% for predicting no change", "least_change_taken_as_resolved": "7%"}, "dielectric constant κ": {"bar": "missed, with an error in a change of 37% (45% among films), against a bar of 15% and 90% for predicting no change", "least_change_taken_as_resolved": "57%"}, "Tauc gap": {"bar": "missed, with an error in a change of 23%, against a bar of 9% and 39% for predicting no change", "least_change_taken_as_resolved": "26%"}, "mean bond length": {"bar": "missed, with an error in a change of 2.7% among films, against a bar of 2% and 22% for predicting no change", "least_change_taken_as_resolved": "4%"}, "mean coordination number": {"bar": "missed, with an error in a change of 13% (15% among films), against a bar of 10% and 69% for predicting no change", "least_change_taken_as_resolved": "17%"}}}, "atoms_in_the_cell": {"Hf": 14, "O": 68, "Ta": 10, "W": 5}, "density_g_per_cm3": 7.813, "youngs_modulus_gpa": 98.287, "mean_coordination": 5.724, "mean_bond_length_angstrom": 2.01, "formation_energy_ev_per_atom": -3.138, "static_dielectric_constant": 16.294, "refractive_index": 2.057, "tauc_gap_ev": 4.138, "bulk_modulus_gpa": 70.991, "shear_modulus_gpa": 38.719, "electronic_dielectric_constant": 4.061, "hse06_gap_between_levels_at_gamma_ev": 4.251, "failures": [], "structure_from_the_learned_potential": {"cubic_cell_side_angstrom": 11.125, "positions_angstrom": {"Hf": [[1.502, 7.89, 2.047], [1.316, 7.663, 9.154], [0.594, 10.427, 10.777], [7.223, 6.558, 3.178], [10.596, 2.521, 9.958], [7.358, 1.289, 8.367], [2.984, 6.421, 6.54], [4.405, 8.499, 3.932], [7.023, 2.897, 3.993], [9.842, 10.203, 7.996], [9.86, 9.12, 2.341], [7.108, 10.379, 3.08], [0.826, 8.852, 5.354], [5.302, 4.145, 1.071]], "O": [[7.76, 7.444, 5.314], [1.489, 3.031, 9.653], [9.04, 2.681, 3.02], [10.753, 7.449, 1.191], [5.717, 4.823, 10.305], [8.555, 1.943, 10.05], [4.221, 2.558, 0.04], [6.487, 9.03, 7.171], [1.936, 1.06, 3.079], [4.263, 3.179, 7.903], [0.253, 9.283, 8.957], [7.92, 4.832, 3.997], [6.951, 3.18, 8.226], [1.628, 8.56, 10.911], [1.908, 3.164, 4.505], [10.452, 1.119, 0.438], [9.044, 10.599, 3.321], [10.265, 4.144, 5.131], [3.333, 8.849, 1.755], [11.045, 1.495, 5.199], [8.121, 8.275, 2.642], [8.363, 6.297, 10.528], [6.475, 3.066, 2.08], [5.4, 6.808, 3.78], [1.659, 2.058, 6.908], [10.249, 3.17, 8.027], [0.957, 10.002, 1.871], [2.371, 8.241, 3.978], [6.233, 0.88, 6.75], [5.726, 9.068, 2.275], [4.51, 10.972, 0.896], [9.838, 9.806, 0.332], [8.954, 8.086, 7.84], [6.342, 0.953, 4.012], [11.061, 8.201, 3.649], [1.98, 6.014, 1.998], [3.242, 7.602, 8.456], [4.165, 7.997, 6.05], [7.428, 0.095, 1.21], [5.823, 0.923, 9.718], [4.637, 5.595, 7.223], [9.314, 5.577, 2.125], [7.287, 5.613, 7.161], [9.102, 0.872, 7.26], [8.216, 10.617, 9.345], [10.301, 4.109, 0.024], [3.903, 10.608, 3.592], [10.903, 0.483, 9.23], [2.713, 5.669, 4.721], [4.192, 10.355, 6.975], [5.709, 3.657, 5.322], [0.368, 4.139, 2.748], [5.937, 9.705, 4.758], [3.149, 1.132, 8.989], [2.293, 0.367, 0.202], [4.599, 7.207, 0.003], [6.459, 5.859, 1.408], [0.12, 6.296, 9.882], [6.095, 7.28, 8.717], [6.775, 8.487, 11.079], [1.238, 7.541, 6.844], [2.116, 4.739, 7.585], [8.176, 2.651, 5.674], [4.561, 9.693, 9.7], [10.423, 9.717, 6.212], [1.708, 10.675, 5.331], [3.635, 1.408, 5.355], [3.795, 4.058, 2.396]], "Ta": [[5.862, 4.222, 7.085], [6.41, 6.556, 10.486], [2.798, 10.777, 2.041], [4.684, 8.826, 7.933], [9.871, 2.497, 6.326], [5.094, 0.195, 5.493], [10.019, 5.948, 0.174], [2.275, 4.623, 3.271], [8.745, 0.287, 11.061], [5.063, 8.965, 0.431]], "W": [[7.497, 7.464, 7.06], [2.465, 3.056, 8.121], [9.783, 4.231, 3.356], [1.785, 1.349, 4.902], [4.176, 0.963, 10.417]]}}, "structure_relaxed_by_dft": {"cubic_cell_side_angstrom": 11.031, "positions_angstrom": {"Hf": [[1.517, 7.782, 2.006], [1.302, 7.553, 9.071], [0.585, 10.321, 10.664], [7.188, 6.521, 3.125], [10.522, 2.49, 9.918], [7.31, 1.3, 8.278], [2.966, 6.326, 6.499], [4.391, 8.408, 3.912], [6.956, 2.878, 3.961], [9.766, 10.109, 7.906], [9.83, 9.075, 2.322], [7.092, 10.26, 3.093], [0.798, 8.738, 5.298], [5.265, 4.045, 1.019]], "O": [[7.732, 7.415, 5.236], [1.503, 3.007, 9.631], [9.01, 2.678, 3.052], [10.68, 7.353, 1.17], [5.61, 4.775, 10.163], [8.484, 1.92, 9.999], [4.198, 2.487, 11.026], [6.481, 9.006, 7.128], [1.893, 1.101, 3.026], [4.227, 3.116, 7.799], [0.287, 9.205, 8.858], [7.84, 4.813, 4.009], [6.896, 3.193, 8.236], [1.613, 8.445, 10.838], [1.845, 3.178, 4.473], [10.384, 1.047, 0.452], [9.028, 10.546, 3.32], [10.174, 4.215, 5.137], [3.312, 8.795, 1.754], [10.885, 1.521, 5.111], [8.06, 8.261, 2.613], [8.271, 6.215, 10.388], [6.505, 3.035, 2.022], [5.355, 6.71, 3.739], [1.546, 2.045, 6.855], [10.15, 3.189, 8.016], [0.93, 9.908, 1.879], [2.356, 8.18, 3.96], [6.153, 0.961, 6.685], [5.687, 8.964, 2.279], [4.486, 10.916, 0.942], [9.74, 9.669, 0.3], [8.924, 8.002, 7.795], [6.317, 0.948, 3.985], [10.961, 8.042, 3.61], [2.122, 5.953, 1.893], [3.231, 7.509, 8.405], [4.184, 7.902, 6.035], [7.319, 0.063, 1.217], [5.802, 0.874, 9.612], [4.622, 5.515, 7.177], [9.127, 5.59, 2.112], [7.253, 5.566, 7.073], [9.045, 0.879, 7.172], [8.146, 10.513, 9.237], [10.2, 4.036, 0.123], [3.877, 10.541, 3.611], [10.826, 0.49, 9.134], [2.74, 5.645, 4.65], [4.155, 10.271, 6.899], [5.592, 3.628, 5.217], [0.364, 4.248, 2.723], [5.899, 9.613, 4.742], [3.085, 1.096, 8.863], [2.282, 0.323, 0.174], [4.529, 7.168, 11.029], [6.376, 5.808, 1.361], [0.099, 6.182, 9.774], [6.027, 7.244, 8.61], [6.726, 8.435, 10.962], [1.231, 7.453, 6.797], [2.092, 4.706, 7.559], [8.05, 2.746, 5.726], [4.452, 9.674, 9.644], [10.285, 9.608, 6.11], [1.633, 10.589, 5.258], [3.553, 1.427, 5.339], [3.818, 3.902, 2.394]], "Ta": [[5.846, 4.154, 7.0], [6.326, 6.487, 10.404], [2.765, 10.71, 2.049], [4.661, 8.734, 7.867], [9.776, 2.544, 6.305], [5.025, 0.217, 5.431], [9.912, 5.878, 0.172], [2.308, 4.578, 3.214], [8.644, 0.248, 10.971], [5.02, 8.92, 0.444]], "W": [[7.457, 7.418, 6.99], [2.439, 3.003, 8.068], [9.69, 4.265, 3.362], [1.718, 1.362, 4.869], [4.136, 0.877, 10.279]]}}, "run_times": ["melt and quench on the learned potential PET-MAD-S 1.6 (with VASP's single points, to correct its pressure), 6 runs (97 to 104 atoms): 8,355 to 15,419 s each on 4 vCPUs (AMD EPYC).", "r²SCAN+rVV10 relaxation in VASP, 6 runs (97 to 104 atoms): 431 to 1,634 s each on 16 vCPUs (AMD EPYC, Intel Xeon).", "r²SCAN response to a field in VASP, 4 runs (97 to 104 atoms): 2,169 to 3,752 s each on 16 vCPUs (AMD EPYC, Intel Xeon).", "r²SCAN response to a field in VASP (again, by damped steps, as the Born charges had missed their sum rule) (97 atoms): 3,104 s on 16 vCPUs (AMD EPYC).", "r²SCAN+rVV10 force constants in VASP, 4 runs (97 to 104 atoms): 596 to 820 s each on 16 vCPUs (AMD EPYC, Intel Xeon).", "r²SCAN+rVV10 elastic constants in VASP, 5 runs (97 to 104 atoms): 1,424 to 1,932 s each on 16 vCPUs (AMD EPYC, Intel Xeon).", "HSE06 levels in VASP, 4 runs (97 to 104 atoms): 266 to 383 s each on 16 vCPUs (AMD EPYC, Intel Xeon).", "r²SCAN optical spectrum in VASP, 4 runs (97 to 104 atoms): 764 to 1,155 s each on 16 vCPUs (AMD EPYC, Intel Xeon).", "r²SCAN+rVV10 elastic constants in VASP, with no result: 976 s on 16 vCPUs (Intel Xeon)."]}